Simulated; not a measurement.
{"formula": "Sc2RuPt", "space_group": "Fm-3m", "property": "orbital make-up of the electronic states", "method": {"name": "r²SCAN, with Löwdin's projections of the states", "program": "our DFT code", "known_error": "In our tests on 61 crystals, our DFT code and VASP agreed within 0.05 eV on a centre and 1 point on a share nine times in ten, but another choice of orbitals often changes a share by 10 to 60% of itself, and typically moves a centre by 0.1 eV, or by 0.3 for an early metal's d and 0.7 for a metal's p."}, "notes": ["Our DFT code projects the states on free atoms' orbitals, made orthogonal by Löwdin's method, and our own script averages over energy, so counts and shares are approximate.", "A shell's centre is the mean energy of the middle 80% of its filled states, over all its element's atoms, and its marks are the means around their 10% and 90% points. Its count includes its share of the bonds, so a formally empty shell has one too.", "Energies are from the Fermi level, and states are counted down to −12 eV, or −17 for Sc 3d. A shell may have gaps between its marks, so its centre is a mean and needn't be a level. Weight in a distant band can pull a mark far out, and the centre too.", "Densities of states are of both spins, and are converged to about 5%, except beside narrow peaks and in dips. Those at the Fermi level are averaged over about 0.1 eV, so beside a steep edge they take in its tail.", "The rest of the states lies in shells that aren't named, such as most elements' outer s, or in no orbital, as between the atoms. Most metals' empty p shells aren't projected on, so their neighbours' counts and shares take in part of that weight.", "The d shell of Sc is wide enough to take in part of the neighbours' states, so its weight in the filled states and at the Fermi level can be too high.", "These states are calculated without spin–orbit coupling, which would split Pt 5d."], "structure": {"cell": {"a": 6.453}, "sites": [["Sc", "8c", 0.25, 0.25, 0.25], ["Ru", "4a", 0, 0, 0], ["Pt", "4b", 0.5, 0.5, 0.5]], "relaxed_in": "r²SCAN", "starting_structure": "a calculated one from the Materials Project"}, "values": {"filled_shells": {"Sc 3d": {"electrons_per_atom": 1.8, "centre_eV": -2.74, "lower_mark_eV": -4.9, "upper_mark_eV": -0.9}, "Ru 4d": {"electrons_per_atom": 7.6, "centre_eV": -2.16, "lower_mark_eV": -4.0, "upper_mark_eV": -1.4}, "Pt 5d": {"electrons_per_atom": 8.9, "centre_eV": -4.26, "lower_mark_eV": -4.8, "upper_mark_eV": -2.8}}, "states_at_the_fermi_level_per_eV_per_atom": 0.23, "mean_states_per_eV_per_atom_in_ranges_from_the_fermi_level": {"−1.5 to 0 eV": 0.4, "−0.3 to 0 eV": 0.2, "0 to 0.3 eV": 0.32, "0 to 1.5 eV": 0.7}, "shares_at_the_fermi_level_percent": {"Sc 3d": 33, "Ru 4d": 25, "Pt 5d": 18, "the rest": 24}, "states_at_the_fermi_level_per_eV_per_atom_of_its_element": {"Sc 3d": 0.15, "Ru 4d": 0.23, "Pt 5d": 0.16}}, "ground_state": {"method": "r²SCAN", "program": "our DFT code", "energy_above_hull_meV_per_atom": 16, "magnetic_order": "none"}, "notes_on_the_results": {"notes": ["Within 1.5 eV of the Fermi level the density of states, per eV and atom and averaged over about 0.1 eV, is highest (1.00) at the upper end of that range. Within 1.5 eV of the Fermi level it is lowest (0.19) at −0.20 eV.", "The remaining notes are on the crystal's structure and ground state.", "The crystal lies 16 meV per atom above another structure of this formula, one from Alexandria in space group P4/mmm."]}, "run_times": {"this_property": ["Our DFT code, r²SCAN single point with density of states (4 atoms, 10×10×10 k-mesh, 18×18×18 k-mesh for the density of states): 14 s on 4 vCPUs (AMD EPYC)."]}}